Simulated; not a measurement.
{"formula": "NaLi2LaP2", "space_group": "P-3m1", "property": "refractive index and optical absorption", "method": {"name": "r²SCAN by independent particles, moved to HSE06's gap, without excitons, local fields, phonons or spin–orbit coupling", "program": "dft", "known_error": "In our tests on 54 crystals with direct gaps over 1.2 eV, it missed the refractive index measured below the gap by 3% on average, while Abbe numbers were about a quarter too high, and absorption near the edge was often only half the measured."}, "notes": ["r²SCAN misplaces the f levels of La, so the transitions from or to them are unreliable.", "The onsets share the error of HSE06's gap. In our tests on 150 semiconductors to which it gave 1 to 4 eV, HSE06 missed the measured gap by 0.3 eV on average, and was up to about 1 eV too narrow in ionic ones."], "values": {"refractive_index_at_long_wavelengths": 2.97, "electronic_permittivity": 8.85, "refractive_index_at_589_nm": 3.8, "refractive_index_at_589_nm_by_polarisation": {"across c": 3.88, "along c": 3.65}, "birefringence_at_long_wavelengths": 0.004, "birefringence_at_589_nm": 0.237, "abbe_number": null, "onset_of_direct_absorption_at_1_per_μm_eV": 1.74, "onset_above_band_gap_eV": 0.53, "onset_of_direct_absorption_at_10_per_μm_eV": 2.02, "direct_absorption_at_589_nm_per_μm": 14, "efficiency_of_an_ideal_solar_cell_0.5_μm_thick_by_direct_absorption_percent": 17.5}, "structure": {"cell": {"a": 4.325, "c": 7.103}, "sites": [["Na", "1a", 0, 0, 0], ["Li", "2d", "1/3", "2/3", 0.1545], ["La", "1b", 0, 0, 0.5], ["P", "2d", "1/3", "2/3", 0.7521]], "relaxed_in": "r²SCAN", "starting_structure": "a calculated one from the Alexandria database"}, "ground_state": {"method": "r²SCAN", "program": "dft", "energy_above_hull_meV_per_atom": 0, "magnetic_order": "none"}, "notes_on_the_results": {"notes": ["Every transition is moved up by 0.26 eV, which makes the least direct gap 1.74 eV, as in HSE06. The band gap in HSE06 is 1.21 eV, and without phonons nothing is absorbed between the two.", "The transition across r²SCAN's least direct gap, at L, is allowed: its Kane energy 2|p|²/m is 1.47 eV, as a mean over polarisations (0.71 across c and 3.0 along c).", "The polarisations' onsets lie close together: their spread, from where one reaches 1 per μm to where all do, is 0.02 eV.", "Up to 9 eV, the mean ε₂, smoothed by 0.1 eV, has peaks of 10 at 2.9 eV and 9.8 at 6.0 eV.", "Light of 589 nm lies above the direct gap, so the index there is the real part of a complex one, which we haven't tested and which can change fast with the wavelength. The mean index doesn't rise from 656 nm to 486, where it is 3.71 and 3.59, so it has no Abbe number.", "Sunlight (AM1.5G) offers 39.7 mA/cm² above the band gap of 1.21 eV, of which a film 500 nm thick on a mirror, with no reflection at its front, absorbs 21.2 by direct transitions. With only the radiative loss of a perfect absorber with that gap, a film's efficiency would be 17.5%. With so indirect a gap a real film also absorbs with a phonon's help, as silicon does, and could be far more efficient.", "The remaining notes are on the crystal's structure and ground state.", "At its size, the gap in r²SCAN is typically 20 to 40% too narrow, by our tests, and can be under half the real one."]}, "run_times": {"this_property": ["HSE06 single point with band energies (6 atoms, 196 k-points, bands at 3 k-points): 16 s on 16 vCPUs (AMD EPYC).", "r²SCAN single point with independent-particle optics (6 atoms, 196 k-points, 54 bands, k·p interpolation between the k-points): 16 s on 4 vCPUs (Intel Xeon).", "r²SCAN single point with independent-particle optics (6 atoms, 196 k-points, 1 k-point for the optics, 22 empty bands): 8 s on 4 vCPUs (AMD EPYC).", "Together these used 5.9 vCPU-minutes."]}}